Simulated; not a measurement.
{"formula": "RbUTeSe", "space_group": "R3m", "property": "effective masses", "method": {"name": "r²SCAN+rVV10 without spin–orbit coupling or phonons, as the bare bands' conductivity masses, averaged over each edge's carriers at 300 K", "program": "The DFT code and BoltzTraP2 26.3.1", "known_error": "We have no test on magnets or on f bands, whose masses depend strongly on the functional."}, "notes": ["A carrier's mass is the harmonic mean over directions.", "The distance to the next band is the least at one k-point, among the states within 0.1 eV of the edge.", "A density-of-states mass is that of one band with both spins which would hold as many carriers.", "The moments are held in their order, which a real crystal may have lost at 300 K. Another order, even of nearly the same energy, can halve or double a heavy mass.", "Values are capped at 50 mₑ. A heavier mass is only rough, and the interpolation's noise can make it far too light.", "In reality an actinide's 5f bands are much changed by spin–orbit coupling and by correlation, which are left out, so the figures for any edge that is made of them are only a rough guide.", "Coordinates of k are in the reciprocal axes of the conventional cell.", "The remaining notes are on the crystal's structure and ground state.", "A partly filled 5f shell has several states in r²SCAN, and a calculation can end in one that is up to 0.1 eV per atom above the lowest, with another gap and another ranking of the magnetic orders.", "The ground state's moments on uranium are the spins alone, without the orbital moments that spin–orbit coupling brings. The real moments on uranium, and their order, may be quite different, or they may vanish.", "r²SCAN puts the filled 5f levels of uranium too high and the empty ones too low, so the real gap may be much wider than r²SCAN's.", "With spin–orbit coupling a gap in r²SCAN+rVV10 is usually too narrow, so it needn't be nearer the real one than the gap without.", "r²SCAN+rVV10 can choose the wrong magnetic order, or give one to a crystal that really has none."], "caution": "Some of these results are doubtful; see the notes after them.", "values": {"electron_mass_mₑ": 0.46, "electron_masses_by_direction_mₑ": {"in the ab plane": 0.35, "along c": 1.2}, "electron_density_of_states_mass_mₑ": 0.85, "effective_density_of_conduction_states_at_300_K_per_cm3": 2e+19, "conduction_bottom_at": "zone-boundary point k = (0, 0.5, 1)", "distance_to_the_next_conduction_band_of_its_spin_eV": 0.79, "distance_to_the_conduction_bottom_of_the_other_spin_eV": 0.49, "hole_mass_mₑ": 1.8, "hole_masses_by_direction_mₑ": {"in the ab plane": 1.2, "along c": "over 50"}, "hole_density_of_states_mass_mₑ": 5.0, "effective_density_of_valence_states_at_300_K_per_cm3": 2.8e+20, "valence_top_at": "zone-boundary point k = (0, 0.5, 1)", "distance_to_the_next_valence_band_of_its_spin_eV": 0.13, "distance_to_the_valence_top_of_the_other_spin_eV": 1.76}, "structure": {"cell": {"a": 4.448, "c": 24.988}, "sites": [["Rb", "3a", 0, 0, 0], ["U", "3a", 0, 0, 0.1782], ["Te", "3a", 0, 0, 0.77], ["Se", "3a", 0, 0, 0.5731]], "relaxed_in": "r²SCAN+rVV10", "starting_structure": "a calculated one from the Alexandria database"}, "ground_state": {"method": "r²SCAN+rVV10", "program": "dft", "energy_above_hull_meV_per_atom": 28, "magnetic_order": "ferromagnetic", "kind_of_order_is_decided_in_this_method": false}, "notes_on_the_results": {"notes": ["Spin–orbit coupling, which is left out, takes much of r²SCAN+rVV10's gap, so the real masses may be far from these, and even several times lighter.", "Holes, whose edge lies at the zone-boundary point k = (0, 0.5, 1): 1.21 mₑ in the ab plane and 540 along c, with a harmonic mean of 1.82. Their density-of-states mass, that of one band with both spins which would hold as many carriers as all their valleys do, is 4.98 mₑ. At the edge's own wavevector, the next band of its spin lies 0.21 eV lower. Among the states within 0.1 eV of the edge, that vertical distance falls to about 0.13 eV. The other spin's edge lies about 1.76 eV lower.", "The gap of these bands, 0.21 eV, is well under HSE06's, 1.08, so their edges may be other states than the real ones, or have other shapes.", "The remaining notes are on the crystal's structure and ground state.", "The magnetic order is undecided, since the lowest states are too close to rank with confidence."]}, "run_times": {"this_property": ["r²SCAN+rVV10 single point with band energies (4 atoms, 338 k-points, bands at 50 k-points, spin-polarised): 5.8 min on 4 vCPUs (Intel Xeon).", "r²SCAN+rVV10 single point with band energies, 5 runs (4 atoms, 338 k-points, spin-polarised): from 84 s (bands at 148 k-points) to 2.5 min (bands at 320 k-points) on 16 vCPUs, summing to 9.6 min.", "BoltzTraP2, band interpolation and Boltzmann transport (4 atoms, 5 bands, 668 irreducible k-points): 29 s on 4 vCPUs (AMD EPYC).", "Together these used 3.0 vCPU-hours."]}}